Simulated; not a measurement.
{"formula": "NaI3O8", "space_group": "P-4", "property": "refractive index and optical absorption", "method": {"name": "r²SCAN by independent particles, moved to HSE06's gap, without excitons, local fields, phonons or spin–orbit coupling", "program": "dft", "known_error": "In our tests on 54 crystals with direct gaps over 1.2 eV, it missed the refractive index measured below the gap by 3% on average, while Abbe numbers were about a quarter too high, and absorption near the edge was often only half the measured."}, "notes": ["Local fields, which are strong in a molecule or a molecular ion, would lower the index most along its bonds, and can halve the birefringence.", "The remaining notes are on the crystal's structure and ground state.", "The gap in r²SCAN is typically 20 to 30% too narrow, by our tests."], "caution": "Some of these results are doubtful; see the notes after them.", "structure": {"cell": {"a": 8.15, "c": 5.766}, "sites": [["Na", "1a", 0, 0, 0], ["Na", "1c", 0.5, 0.5, 0], ["I", "2g", 0, 0.5, 0.1059], ["I", "4h", 0.23, 0.2482, 0.613], ["O", "4h", 0.0133, 0.2257, 0.6583], ["O", "4h", 0.0891, 0.7343, 0.1412], ["O", "4h", 0.1675, 0.4472, 0.3017], ["O", "4h", 0.2682, 0.4272, 0.7873]], "relaxed_in": "r²SCAN", "starting_structure": "a calculated one from the Materials Project"}, "values": {"refractive_index_at_long_wavelengths": 1.99, "electronic_permittivity": 3.96, "refractive_index_at_589_nm": 2.05, "refractive_index_at_589_nm_by_polarisation": {"across c": 2.11, "along c": 1.92}, "birefringence_at_long_wavelengths": 0.172, "birefringence_at_589_nm": 0.191, "abbe_number": 23, "onset_of_direct_absorption_at_1_per_μm_eV": 4.72, "onset_above_band_gap_eV": 0.07, "onset_of_direct_absorption_at_10_per_μm_eV": 4.78, "direct_absorption_at_589_nm_per_μm": 0, "efficiency_of_an_ideal_solar_cell_0.5_μm_thick_by_direct_absorption_percent": 0.0}, "ground_state": {"method": "r²SCAN", "program": "dft", "energy_above_hull_meV_per_atom": 0, "magnetic_order": "none"}, "notes_on_the_results": {"notes": ["Every transition is moved up by 0.89 eV, which makes the least direct gap 4.72 eV, as in HSE06. The band gap in HSE06 is 4.65 eV, and without phonons nothing is absorbed between the two.", "The transition across r²SCAN's least direct gap, at X, is allowed: its Kane energy 2|p|²/m is 1.34 eV, as a mean over polarisations (2.0 across c and 0.00 along c).", "The polarisations' onsets lie close together: their spread, from where one reaches 1 per μm to where all do, is 0.06 eV.", "Up to 12 eV, the mean ε₂, smoothed, has peaks of 4.4 at 5.4 eV, 5.4 at 6.4 eV and 5.1 at 7.4 eV.", "Spin–orbit coupling, which is left out, narrows the least direct gap by 0.10 eV, and may move the onsets by as much.", "The onsets share the error of HSE06's gap. In our tests on crystals other than halides to which it gave 4 to 6 eV, HSE06 missed 14 measured band gaps by 0.4 eV on average, nearly always too narrow, and 28 edges of absorption by as much, either way."]}, "run_times": {"this_property": ["HSE06 single point with band energies (24 atoms, 16 k-points, bands at 2 k-points): 82 s on 16 vCPUs (AMD EPYC).", "r²SCAN single point with independent-particle optics, 2 runs (24 atoms, 48 k-points): 61 s (1 k-point for the optics, 44 empty bands) and 31 min (79 empty bands) on 4 vCPUs (Intel Xeon).", "Together these used 2.5 vCPU-hours."]}}